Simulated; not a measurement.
{"material": "amorphous W₅₅B₄₀Ta₅", "nominal_atomic_percent": {"B": 40.0, "Ta": 5.0, "W": 55.0}, "how_its_cells_were_made": "The learned potential PET-MAD-S 1.6 cooled 6 melts of about 100 atoms (starting temperature 4500 K) at 120 K/ps, with its pressure corrected to DFT's, to 45% of their starting temperature, and then to 300 K in a few ps. VASP, in r²SCAN at one k-point, without spin, then relaxed each glass's atoms and volume at 0 K. So fast a quench leaves more disorder than a real glass has, and the composition may really crystallise or unmix.", "cell": "Number 4 of 5. One cell's values scatter about the glass's.", "atoms_in_the_cell": {"B": 39, "Ta": 5, "W": 54}, "structure": {"method": "A learned potential's quench, relaxed in r²SCAN by VASP.", "cubic_cell_side_angstrom": 10.656, "positions_angstrom": {"B": [[10.29, 6.84, 1.2], [2.47, 1.69, 4.0], [5.29, 8.64, 6.67], [7.96, 4.82, 0.56], [4.68, 2.76, 2.06], [6.01, 10.45, 2.67], [1.56, 5.7, 8.84], [9.67, 3.7, 8.33], [9.36, 10.5, 5.74], [0.98, 0.08, 1.87], [4.97, 4.27, 9.73], [5.98, 2.46, 6.06], [4.04, 4.66, 5.31], [4.31, 9.97, 2.56], [8.39, 6.88, 8.79], [8.52, 6.2, 4.54], [0.9, 9.08, 5.12], [1.42, 4.74, 10.41], [3.19, 5.6, 2.12], [3.11, 2.72, 7.67], [3.27, 0.05, 9.99], [4.08, 8.2, 8.0], [6.11, 3.05, 9.08], [10.01, 2.14, 4.31], [9.44, 0.37, 10.24], [9.95, 0.67, 1.33], [6.52, 9.5, 9.93], [10.34, 6.24, 4.65], [8.18, 3.79, 1.96], [6.8, 1.27, 7.23], [0.77, 3.3, 0.43], [8.65, 7.92, 7.4], [0.18, 5.19, 7.79], [5.99, 0.72, 5.79], [2.46, 7.95, 4.73], [9.2, 5.49, 1.68], [7.25, 3.43, 3.51], [4.92, 4.45, 2.2], [1.72, 2.49, 6.69]], "Ta": [[0.71, 2.26, 2.57], [3.25, 3.89, 0.59], [4.91, 10.42, 8.14], [9.19, 2.62, 0.05], [10.46, 9.09, 0.59]], "W": [[9.38, 4.26, 3.86], [0.8, 7.82, 2.99], [1.04, 7.07, 6.49], [0.06, 9.56, 7.31], [7.59, 10.07, 4.13], [7.11, 5.62, 2.68], [7.46, 9.85, 6.81], [4.55, 8.43, 10.29], [10.53, 7.41, 8.93], [9.96, 5.17, 10.08], [1.98, 5.7, 4.36], [6.96, 5.17, 9.26], [7.16, 1.09, 9.46], [8.56, 9.27, 9.19], [1.09, 3.23, 8.83], [4.81, 6.02, 3.73], [2.3, 4.66, 6.85], [6.58, 4.64, 5.3], [4.13, 6.76, 6.22], [4.99, 9.71, 4.76], [2.34, 10.19, 3.73], [6.32, 3.24, 0.74], [2.11, 0.74, 8.06], [6.07, 8.28, 2.36], [3.25, 3.59, 3.45], [6.74, 7.48, 5.16], [4.16, 2.08, 9.54], [5.16, 6.03, 0.62], [3.46, 7.78, 2.61], [9.57, 1.21, 8.0], [3.06, 1.23, 1.69], [8.2, 1.74, 5.42], [5.76, 1.73, 3.68], [0.79, 4.97, 1.99], [4.87, 4.03, 7.38], [10.43, 3.47, 6.18], [2.87, 9.38, 6.39], [9.4, 8.23, 5.31], [0.78, 0.91, 5.54], [1.98, 6.78, 0.33], [1.05, 1.03, 10.46], [8.82, 5.77, 6.82], [8.77, 7.81, 2.79], [3.73, 1.55, 5.77], [7.66, 3.32, 7.48], [5.25, 0.16, 0.62], [8.01, 7.17, 0.37], [7.91, 10.2, 1.19], [2.49, 9.4, 1.01], [6.3, 7.68, 8.44], [2.16, 8.87, 9.05], [3.86, 6.08, 8.86], [8.43, 1.75, 2.68], [10.1, 10.29, 3.45]]}}, "density": {"method": "The volume that VASP's r²SCAN gave after the learned potential's quench.", "known_error": "Against 31 measured amorphous metals it was 3% high on average, and its root-mean-square error in a change was 9%.", "g_per_cm3": 15.4}, "resistivity": {"method": "Calculated by the Kubo–Greenwood formula, in r²SCAN without spin, by our plane-wave PAW DFT code, at 500 eV on a shifted 3×3×3 mesh. The formula's delta function is broadened to a half-width of 0.1 eV at 1/e of its height. The conductivity is averaged over the axes. The structure is VASP's relaxed one, with no thermal motion, so the temperature enters only by the Fermi function. Spin–orbit coupling, localisation beyond the cell, and a real sample's impurities, voids and surfaces are left out.", "known_error": "It narrowly missed our bar on 93 measured amorphous metals with under 40% of Mn, Fe and Co. It was about 10% low on average, and the root-mean-square error of the logarithm was 26% (32% among films), against 53% for one constant. By a split made afterwards, the 71 that are based on transition metals give 21% against 28%, with 83% of clearly different pairs in the right order, where our bar is 85%. All ten that measure over 300 µΩ cm came out at 0.4 to 0.7 of that. Only one of the 93 held nitrogen, and none was a boride or phosphide of an early transition metal.", "cautions": ["Some of these results are doubtful; see the notes after them."], "at_300_k_microohm_cm": 180.0, "at_other_broadenings_microohm_cm": {"0.05 eV": 198.0, "0.2 eV": 175.0, "0.4 eV": 165.0}, "notes_on_the_results": {"cautions": ["In this cell, the program found no broadening at which the conductivity is level at 300 K.", "Among the checked alloys that were calculated at 100 to 200 µΩ cm, one constant did as well as this method (22%), so a small difference from another such alloy may not be real."]}}, "density_of_states": {"method": "Our sums over the same levels, in r²SCAN without spin, by our plane-wave PAW DFT code, each broadened by exp(−x²/s²) with s = 0.15 eV, and counting both spins.", "known_error": "It wasn't checked against measurements. A measured Sommerfeld coefficient is larger than the bare one, by the electrons' coupling to vibrations and spins.", "at_the_fermi_level_per_ev_and_atom": 0.39}, "run_times": ["r²SCAN ground state and Kubo–Greenwood sums in our DFT code (98 atoms): 119 s on 16 vCPUs (AMD EPYC)."]}